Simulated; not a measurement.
{"formula": "OsCl2F2", "space_group": "Cmmm", "property": "orbital make-up of the electronic states", "method": {"name": "r²SCAN+rVV10, with Löwdin's projections of the states", "program": "our DFT code", "known_error": "In our tests on 61 crystals, our DFT code and VASP agreed within 0.05 eV on a centre and 1 point on a share nine times in ten, but another choice of orbitals often changes a share by 10 to 60% of itself, and typically moves a centre by 0.1 eV, or by 0.3 for an early metal's d and 0.7 for a metal's p."}, "notes": ["Our DFT code projects the states on free atoms' orbitals, made orthogonal by Löwdin's method, and our own script averages over energy, so counts and shares are approximate.", "A shell's centre is the mean energy of the middle 80% of its filled states, over all its element's atoms, and its marks are the means around their 10% and 90% points. Its count includes its share of the bonds, so a formally empty shell has one too.", "What a shell has below the lowest energy that is counted, as in the 2s bands of N, O and F, is left out, so its count can be short.", "Energies are from the valence-band top, and states are counted down to −12 eV. A shell may have gaps between its marks, so its centre is a mean and needn't be a level. Weight in a distant band can pull a mark far out, and the centre too.", "The shares of the highest filled and the lowest empty state are means over any states that are degenerate with them. Those within 0.3 eV can differ, since a flatter band nearby can outweigh that state.", "The rest of the states lies in shells that aren't named, such as most elements' outer s, or in no orbital, as between the atoms. Most metals' empty p shells aren't projected on, so their neighbours' counts and shares take in part of that weight.", "These states are calculated without spin–orbit coupling, which would split Os 5d.", "The remaining notes are on the crystal's structure and ground state.", "Without a U, the gap in r²SCAN+rVV10 of a compound with moments on an open d shell can be several times too narrow.", "The magnetic orders were compared without spin–orbit coupling, which is strong on Os, and can change which is lowest.", "r²SCAN+rVV10 can choose the wrong magnetic order, or give one to a crystal that really has none."], "caution": "The crystal's structure or ground state is in some doubt; see the notes after the results.", "values": {"filled_shells": {"Os 5d": {"electrons_per_atom": 5.8, "centre_eV": -3.12, "lower_mark_eV": -6.3, "upper_mark_eV": -0.3}, "Cl 3p": {"electrons_per_atom": 5.2, "centre_eV": -3.76, "lower_mark_eV": -6.0, "upper_mark_eV": -1.8}, "F 2p": {"electrons_per_atom": 5.5, "centre_eV": -4.34, "lower_mark_eV": -6.5, "upper_mark_eV": -2.1}}, "shares_within_0.3_eV_of_the_valence_band_top_percent": {"Os 5d": 62, "Cl 3p": 19, "F 2p": 18, "the rest": 1}, "shares_within_0.3_eV_of_the_conduction_band_bottom_percent": {"Os 5d": 72, "F 2p": 18, "Cl 3p": 8, "the rest": 1}, "shares_of_the_highest_filled_state_percent": {"Os 5d": 71, "Cl 3p": 26, "F 2p": 1, "the rest": 2}, "shares_of_the_lowest_empty_state_percent": {"Os 5d": 74, "F 2p": 19, "Cl 3p": 5, "the rest": 2}}, "structure": {"cell": {"a": 7.301, "b": 6.735, "c": 3.548}, "sites": [["Os", "2a", 0, 0, 0], ["Cl", "4j", 0, 0.2304, 0.5], ["F", "4g", 0.2583, 0, 0]], "relaxed_in": "r²SCAN+rVV10", "starting_structure": "a calculated one, made by putting other elements into a structure from the Materials Project or the Crystallography Open Database and relaxing it with the learned potential PET-OMat"}, "ground_state": {"method": "r²SCAN+rVV10", "program": "our DFT code", "energy_above_hull_meV_per_atom": 0, "magnetic_order": "antiferromagnetic"}, "notes_on_the_results": {"notes": ["The remaining notes are on the crystal's structure and ground state.", "The crystal's relaxation moved far from the starting structure.", "By the formula's charges, its Os has four 5d electrons, and in an octahedron spin–orbit coupling usually leaves such an ion with no moment (J = 0). So the real crystal may well have no moments on Os, and no order of them. In our tests K₂OsBr₆ and Ba₂YIrO₆ kept their moments even with the coupling, though both are really non-magnetic (Warzanowski et al., doi:10.1103/PhysRevB.108.125120, 2023; and Hammerath et al., arXiv:1707.06027, 2017)."]}, "run_times": {"this_property": ["Our DFT code, r²SCAN+rVV10 single point with density of states (10 atoms, 100 k-points, 968-point k-mesh for the density of states, spin-polarised): 17 s on 16 vCPUs (AMD EPYC)."]}}